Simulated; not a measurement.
{"formula": "YMg2Cu3", "space_group": "P6_3/mmc", "property": "Bader charges", "method": {"name": "r²SCAN, with Bader's analysis of the density", "program": "our DFT code", "known_error": "In our tests on over 100 crystals, our DFT code's and VASP's mean charges of an element differed by 0.01 e in the median, and by about 0.3 e at most, in perchlorates, where our DFT code's match a calculation with all the electrons."}, "notes": ["Sites are numbered by element in the order of the structure's list, and are given only where an element's atoms differ by 0.05 e or more.", "A Bader charge is not an oxidation state: in a salt it's usually smaller, and in an alloy it also counts how the atoms share the space.", "Our own script averages the atoms' charges, and gives any maximum of the density on a bond between two like atoms of a non-metal or metalloid to those atoms.", "Electrons between the atoms, as in an electride, count as an atom's unless the density has a maximum there."], "structure": {"cell": {"a": 4.481, "c": 12.132}, "sites": [["Y", "2b", 0, 0, 0.25], ["Mg", "4f", "1/3", "2/3", 0.0713], ["Cu", "2a", 0, 0, 0], ["Cu", "4f", "1/3", "2/3", 0.6444]], "relaxed_in": "r²SCAN", "starting_structure": "a calculated one from the Alexandria database"}, "values": {"mean_charges_e": {"Y": 1.6, "Mg": 1.47, "Cu": -1.51}, "charges_of_unlike_sites_e": {"Cu1": -1.46, "Cu2": -1.54}, "mean_basin_volumes_Å3": {"Y": 16.5, "Mg": 6.9, "Cu": 25.1}}, "ground_state": {"method": "r²SCAN", "program": "our DFT code", "energy_above_hull_meV_per_atom": 64, "magnetic_order": "none"}, "run_times": {"this_property": ["Our DFT code, r²SCAN single point with Bader charges (12 atoms, 484 k-points): 40 s on 4 vCPUs (Intel Xeon)."]}}